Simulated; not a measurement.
{"formula": "C6H14N2O10", "space_group": "P-1", "property": "electric field gradients and quadrupole couplings", "method": {"name": "r²SCAN+rVV10", "program": "dft", "known_error": "In our tests on 74 crystals, 83 quadrupole couplings of various elements lay typically 10% from the measured ones, and within 25% four times in five, though small ones can be far off."}, "notes": ["The gradients are for atoms at rest. Vzz is the tensor's principal value of largest size. A coupling is the size of eQVzz/h, for the isotope's tabulated quadrupole moment Q (Stone, IAEA, INDC(NDS)-0833, 2021). A site's number counts its element's sites in the structure's order.", "Our tests had no ²H, and no ¹⁴N in a molecule. Where water or a CH₃, NH₃ or NH₄ group turns, a measured coupling is an average, and can be far smaller.", "The remaining notes are on the crystal's structure and ground state.", "In a crystal of molecules, the gap in r²SCAN+rVV10 was typically 35 to 45% narrower than by G₀W₀ in our tests."], "caution": "Some of these results are doubtful; see the notes after them.", "structure": {"cell": {"a": 4.617, "b": 7.785, "c": 7.937, "alpha": 64.96, "beta": 86, "gamma": 86.76}, "sites": [["C", "2i", 0.0421, 0.3742, 0.1928], ["C", "2i", 0.0394, 0.4164, 0.8627], ["C", "2i", 0.0753, 0.7, 0.9366], ["H", "2i", 0.0661, 0.6321, 0.2281], ["H", "2i", 0.1611, 0.9692, 0.8476], ["H", "2i", 0.2771, 0.3536, 0.2023], ["H", "2i", 0.3118, 0.6862, 0.9335], ["H", "2i", 0.3435, 0.9928, 0.1602], ["H", "2i", 0.3929, 0.2826, 0.8254], ["H", "2i", 0.4842, 0.8761, 0.3457], ["O", "2i", 0.0136, 0.1085, 0.1157], ["O", "2i", 0.0486, 0.279, 0.5131], ["O", "2i", 0.3038, 0.8191, 0.5859], ["O", "2i", 0.3441, 0.3982, 0.8442], ["O", "2i", 0.4795, 0.083, 0.7879], ["N", "2i", 0.0792, 0.7325, 0.6108]], "relaxed_in": "r²SCAN+rVV10", "starting_structure": "a measured one from the Crystallography Open Database"}, "values": {"sites": {"C1": {"Vzz_1e21_V_per_m2": 4.12, "asymmetry": 0.21}, "C2": {"Vzz_1e21_V_per_m2": 2.88, "asymmetry": 0.59}, "C3": {"Vzz_1e21_V_per_m2": 3.33, "asymmetry": 0.52}, "H1": {"Vzz_1e21_V_per_m2": 2.56, "asymmetry": 0.04, "isotope": "2H", "quadrupole_coupling_size_MHz": 0.177, "highest_NQR_line_MHz": 0.134}, "H2": {"Vzz_1e21_V_per_m2": 3.03, "asymmetry": 0.19, "isotope": "2H", "quadrupole_coupling_size_MHz": 0.21, "highest_NQR_line_MHz": 0.167}, "H3": {"Vzz_1e21_V_per_m2": 2.62, "asymmetry": 0.07, "isotope": "2H", "quadrupole_coupling_size_MHz": 0.181, "highest_NQR_line_MHz": 0.139}, "H4": {"Vzz_1e21_V_per_m2": 2.6, "asymmetry": 0.07, "isotope": "2H", "quadrupole_coupling_size_MHz": 0.18, "highest_NQR_line_MHz": 0.138}, "H5": {"Vzz_1e21_V_per_m2": 3.18, "asymmetry": 0.11, "isotope": "2H", "quadrupole_coupling_size_MHz": 0.22, "highest_NQR_line_MHz": 0.171}, "H6": {"Vzz_1e21_V_per_m2": 3.16, "asymmetry": 0.17, "isotope": "2H", "quadrupole_coupling_size_MHz": 0.218, "highest_NQR_line_MHz": 0.173}, "H7": {"Vzz_1e21_V_per_m2": 3.74, "asymmetry": 0.1, "isotope": "2H", "quadrupole_coupling_size_MHz": 0.259, "highest_NQR_line_MHz": 0.2}, "O1": {"Vzz_1e21_V_per_m2": -16.3, "asymmetry": 0.95, "isotope": "17O", "quadrupole_coupling_size_MHz": 10.1, "highest_NQR_line_MHz": 2.68}, "O2": {"Vzz_1e21_V_per_m2": -22.5, "asymmetry": 0.56, "isotope": "17O", "quadrupole_coupling_size_MHz": 14.0, "highest_NQR_line_MHz": 3.97}, "O3": {"Vzz_1e21_V_per_m2": -21.4, "asymmetry": 0.66, "isotope": "17O", "quadrupole_coupling_size_MHz": 13.3, "highest_NQR_line_MHz": 3.71}, "O4": {"Vzz_1e21_V_per_m2": 16.1, "asymmetry": 0.96, "isotope": "17O", "quadrupole_coupling_size_MHz": 9.99, "highest_NQR_line_MHz": 2.66}, "O5": {"Vzz_1e21_V_per_m2": -12.2, "asymmetry": 0.84, "isotope": "17O", "quadrupole_coupling_size_MHz": 7.55, "highest_NQR_line_MHz": 2.05}, "N": {"Vzz_1e21_V_per_m2": -3.35, "asymmetry": 0.07, "Vzz_axis": "at 60° to its shortest bond (to O)", "isotope": "14N", "quadrupole_coupling_size_MHz": 1.66, "highest_NQR_line_MHz": 1.27}}}, "ground_state": {"method": "r²SCAN+rVV10", "program": "dft", "energy_above_hull_meV_per_atom": 348, "magnetic_order": "none"}, "notes_on_the_results": {"notes": ["By Löwdin's projections, N's p orbital along the axis of Vzz holds 1.14 electrons, and the two across it 1.04 each on average. These counts move charge from anions to cations, so they compare only between sites with like neighbours, and to about 0.03 electron. In our tests an imbalance of under 0.2 electron followed the gradient poorly.", "Where the asymmetry is near 1, Vzz's sign and axis say little.", "The remaining notes are on the crystal's structure and ground state.", "Its volume ends 5% smaller than in the measured structure from which it began. The calculation leaves out thermal and zero-point expansion."]}, "run_times": {"this_property": ["r²SCAN+rVV10 single point with electric field gradients (32 atoms, 160 k-points): 15 s on 16 vCPUs (Intel Xeon).", "r²SCAN+rVV10 single point (32 atoms, 160 k-points): 26 s on 16 vCPUs (Intel Xeon).", "Together these used 11 vCPU-minutes."]}}